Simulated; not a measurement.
{"formula": "YBi2", "space_group": "I4/mcm", "property": "optical response and colour of a metal", "method": {"name": "r²SCAN+rVV10", "program": "dft", "known_error": "In our tests on 21 metals, its reflectance near 633 nm missed the measured one by 4 percentage points in the median, but by 19 to 28 in copper, TiN and AuAl₂, and in an earlier test by 38 in VN."}, "notes": ["The spectrum is that of independent particles, without local fields or spin–orbit coupling. The free electrons' damping isn't calculated, but taken as 0.1 eV. The transitions between bands are smeared by 0.1 eV, and their lifetimes, which would smooth peaks and dips, are left out.", "A reflectance is a flat surface's at normal incidence, and the colour is that of its mirror reflection in daylight. They and ε are means over polarisations. The film is free-standing and has that mean ε, and the sunlight is AM1.5G. The sphere is far smaller than the wavelength, and a value for a range is a mean over photon energy. The dip is the lowest clear local minimum from 390 to 750 nm, and its place is only rough.", "The lowest plasmon is taken as the first energy at which ε₁ rises through zero with an ε₂ under 2, or under 5 if that zero is sharp. The strongest peak of energy loss can lie far higher. Over 8 eV ε₁ often grazes zero, so the plasmon can be many eV wide, and another zero could have counted. Its energy hasn't been tested against measurement."], "structure": {"cell": {"a": 6.616, "c": 8.554}, "sites": [["Y", "4a", 0, 0, 0.25], ["Bi", "8h", 0.1677, 0.6677, 0]], "relaxed_in": "r²SCAN+rVV10", "starting_structure": "a calculated one from the Alexandria database"}, "values": {"unscreened_plasma_energy_of_free_electrons_eV": 5.21, "least_unscreened_plasma_energy_over_polarisations_eV": 1.1, "polarisation_of_plasmon_and_onset": "across c", "lowest_plasmon_eV": 14.02, "interband_onset_eV": null, "reflectance_percent": {"450 nm": 51, "550 nm": 50, "633 nm": 52, "650 nm": 53}, "permittivity_at_633_nm": {"ε1": 2.2, "ε2": 16}, "dip_in_reflectance": {"wavelength_nm": 560, "reflectance_percent": 50}, "interband_ε2": {"0.5 eV": 25, "0.75 eV": 14, "1 eV": 13, "1.25 eV": 15, "1.5 eV": 15, "2 eV": 16, "3 eV": 16, "5 eV": 8.4}, "colour_CIELAB": {"L*": 77, "a*": 0, "b*": 0, "C*": 0}, "sunlight_absorbed_by_an_opaque_piece_percent": 44, "daylight_through_a_10_nm_film_percent": 26, "width_of_hyperbolic_range_eV": 0.76, "absorption_of_a_small_sphere_in_water_um2_per_um3": {"400 to 700 nm": 14, "700 to 1350 nm": 5.3}, "mean_interband_ε2_from_800_to_2500_nm": 15}, "ground_state": {"method": "r²SCAN+rVV10", "program": "dft", "energy_above_hull_meV_per_atom": 112, "magnetic_order": "none"}, "notes_on_the_results": {"notes": ["The free electrons' plasma energy is 5.21 eV (6.3 across c and 1.1 along c). The plasmon is given for light polarised across c, where the crystal conducts best. With the transitions between bands, the lowest plasmon lies at 14.02 eV, where that polarisation's ε₁ rises through zero and ε₂, with the free electrons' part, is 0.46.", "Up to 8 eV, the mean ε₂ of the transitions between bands has a local peak of 18 at 2.4 eV. For light polarised across c, the ε₂ of the transitions between bands is already over 1 at 0.3 eV, the lowest energy that is looked at, so no onset is given. A clear window, in which it stays under 1 just above the plasmon, is looked for only where the plasmon lies under 5 eV.", "At 633 nm, by axis, ε is −3.9 + 17i across c and 15 + 14i along c. Depending on the polarisation, it reflects 56% across c and 44% along c, a contrast of 12 points.", "The absorption of a small sphere of it in water has no strong, clear peak between 0.5 and 5 eV, but rises to 57 μm² per μm³ by 5 eV. The sphere's plasmon needs ε₁ near −3.5 and a small ε₂.", "From 0.3 eV, the lowest energy that is looked at, to 1.06 eV the crystal is hyperbolic: ε₁ is negative for one polarisation and positive for another, and in both larger in size than ε₂. The loss matters least at 0.64 eV, where ε is −90 + 36i across c and 20 + 6.8i along c. Its upper end is set by the negative ε₁, and just beyond it ε is −18 + 19i across c.", "The remaining notes are on the crystal's structure and ground state.", "Another structure of this formula, one from Alexandria in space group Pnma, lies 32 meV per atom below the crystal.", "Spin–orbit coupling takes the ground state's density of states at the Fermi level from 0.39 to 0.49 per eV per atom."]}, "run_times": {"this_property": ["r²SCAN+rVV10 single point with independent-particle optics (6 atoms, 7×7×7 k-mesh, 103 bands, k·p interpolation between the k-points): 39 s on 4 vCPUs (Intel Xeon)."]}}